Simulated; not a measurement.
{"formula": "CsBiMnSe3", "space_group": "Cmcm", "property": "relaxed structure and formation energy", "method": {"name": "r²SCAN+rVV10", "program": "dft"}, "notes": ["A learned potential took the relaxation's first steps, and DFT finished it. No distortion of lower symmetry was looked for, except any that an order of spins or orbitals brings, so the crystal may be unstable against one.", "The values with spin–orbit coupling rest on a further run, with no atom moved and the spins started along c. All the others leave it out. In our tests on four compounds of Pb, formation energies lay 0.12 eV per atom below measured enthalpies on average without the coupling, and 0.03 below with it.", "The hull is built from a list of measured and predicted phases of these elements, in the same method. Most of those were relaxed by a learned potential and then loosely by DFT, which in a few left the potential's cell as it was.", "In our tests the cohesive energies of 22 transition metals missed by 0.4 eV per atom on average, and a compound carries its elements' errors in proportion.", "Without spin–orbit coupling, which lowers free atoms of Tl, Pb, Bi and Po, the cohesive energy is too high.", "A label such as Se1 counts that element's sites, in the structure's order.", "Our list of phases has no other structure of this formula, so none was compared.", "Its gap is called direct or indirect in the zone of the magnetic cell, which is twice as large as the crystal's primitive cell and folds its bands.", "Without spin–orbit coupling, the gap in r²SCAN+rVV10 of a compound of Pb, Bi or Po can be far wider than the real one, as it is in PbTe and Bi₂Te₃.", "With spin–orbit coupling a gap in r²SCAN+rVV10 is usually too narrow, so it needn't be nearer the real one than the gap without.", "r²SCAN+rVV10 can choose the wrong magnetic order, or give one to a crystal that really has none."], "caution": "Some of these results are doubtful; see the notes after them.", "values": {"formation_energy_eV_per_atom": -0.93, "energy_above_hull_meV_per_atom": 28, "cohesive_energy_eV_per_atom": 3.41, "band_gap_eV": 1.18, "gap_is_direct": false, "least_direct_gap_eV": 1.23, "density_g_per_cm3": 5.6, "volume_Å3_per_atom": 31.34, "magnetic_order": "antiferromagnetic", "kind_of_order_is_decided_in_this_method": true, "net_moment_μB_per_formula_unit": 0.0, "formation_energy_with_spin_orbit_eV_per_atom": -0.879, "band_gap_with_spin_orbit_eV": 0.77, "dimensions_of_bonding": 3, "is_polar": false, "nearest_neighbours_Å": {"Mn–Se": 2.52, "Bi–Se": 2.94, "Cs–Se": 3.61}, "neighbours": {"Cs": "8 Se (2 at 3.61, 4 at 3.72 and 2 at 3.93 Å)", "Bi": "6 Se (2 at 2.94 and 4 at 2.95 Å) [BiSe₆ octahedron]", "Mn": "4 Se (2 at 2.52 and 2 at 2.59 Å) [MnSe₄ tetrahedron, angles 107 to 117°]", "Se1": "2 Mn at 2.59 Å (110° apart), 2 Bi at 2.94 Å and 2 Cs at 3.61 Å", "Se2": "1 Mn at 2.52 Å, 2 Bi at 2.95 Å and 3 Cs (2 at 3.72 and 1 at 3.93 Å)"}, "shortest_distances_of_other_pairs_Å": {"Bi–Mn": 3.58}, "lowest_mixture_of_other_formulas": [{"formula": "CsBi3Se5", "space_group": "Pnma", "share_of_atoms": 0.5, "formation_energy_eV_per_atom": -0.682, "structure_is_from": "the Materials Project"}, {"formula": "Cs2Mn3Se4", "space_group": "Ibam", "share_of_atoms": 0.5, "formation_energy_eV_per_atom": -1.233, "structure_is_from": "the Materials Project"}], "energy_above_that_mixture_meV_per_atom": 28}, "structure": {"cell": {"a": 4.235, "b": 15.793, "c": 11.247}, "sites": [["Cs", "4c", 0, 0.2607, 0.25], ["Bi", "4a", 0, 0, 0], ["Mn", "4c", 0, 0.5404, 0.25], ["Se", "4c", 0, 0.9461, 0.25], ["Se", "8f", 0, 0.3767, 0.5589]], "relaxed_in": "r²SCAN+rVV10", "before_relaxation": {"source": "a calculated one from the Open Quantum Materials Database", "space_group": "Cmcm", "cell": {"a": 4.303, "b": 16.167, "c": 11.367}, "sites": [["Cs", "4c", 0, 0.2604, 0.25], ["Bi", "4a", 0, 0, 0], ["Mn", "4c", 0, 0.54, 0.25], ["Se", "4c", 0, 0.9469, 0.25], ["Se", "8f", 0, 0.3796, 0.5612]]}}, "notes_on_the_results": {"notes": ["Through its 6 Se, Bi shares edges with 2 Bi and 4 Mn, and corners with 2 Bi (Bi–Se–Bi 146°). Through its 4 Se, Mn shares edges with 4 Bi, and corners with 2 Mn (Mn–Se–Mn 110°). That count leaves out Cs.", "The formation energy is relative to bcc Cs, rhombohedral Bi, antiferromagnetic δ-Mn (lower in r²SCAN+rVV10 than its usual form) and trigonal Se.", "Its band edges weren't searched for again with spin–orbit coupling, so its gap with that may be too wide."], "on_the_method": {"known_error": "On compounds with a large volume per atom in our tests, it missed measured formation enthalpies by 0.06 eV per atom and volumes by 1.7% on average. Its competing phases and elements may have used any of our builds. Put on one zero, their energies agreed within 0.13 meV per atom in nine of ten, but about one magnetic run in fifty ended in another state."}}, "run_times": {"relaxation_and_ground_state": ["The learned potential PET-OMat, first guess at the structure, which DFT may not use (12 atoms): 10 s on 4 vCPUs (Intel Xeon).", "r²SCAN+rVV10 single point (12 atoms, 24 k-points, spin-polarised): 29 s on 4 vCPUs (Intel Xeon).", "r²SCAN+rVV10 single point, 14 runs (spin-polarised): from 9 s (12 atoms, 160 k-points) to 48 s (24 atoms, 60 k-points) on 16 vCPUs, summing to 4.8 min.", "r²SCAN+rVV10 relaxation, 2 runs (spin-polarised): 12 s (24 atoms, 12 k-points, 5 steps) and 44 s (12 atoms, 81 k-points, 6 steps) on 16 vCPUs.", "r²SCAN+rVV10 single point with band energies, 3 runs (24 atoms, spin-polarised): from 53 s (8 k-points, bands at 14 k-points) to 1.8 min (60 k-points, bands at 51 k-points) on 16 vCPUs (Intel Xeon), summing to 4.5 min.", "r²SCAN+rVV10+SOC single point with band energies (24 atoms, 8 k-points, bands at 14 k-points): 35 s on 16 vCPUs (AMD EPYC).", "Together these used 2.9 vCPU-hours."]}}